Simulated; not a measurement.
{"molecule": "MgCp", "what": "The cross section and rate for the ionisation of (cyclopentadienyl)magnesium by electrons, with its polarisability, in the gas", "formula": "C5H5Mg", "ligands": {"Cp": "cyclopentadienyl"}, "about": "Each species is calculated as one molecule in vacuum, in its lowest form found. Molecules are chosen to fill series, and some have never been made.", "series": ["The ions of MCp, in the gas", "The ions of MgX, in the gas"], "method": {"structure": "The lowest form found of the neutral, a doublet, from starts that the learned potential OrbMol-v2 proposed. It was relaxed in ωB97X-D3(BJ), in PySCF.", "cross_section": "The binary-encounter-Bethe (BEB) model of Kim and Rudd (Phys. Rev. A 50, 3954), a formula with no fitted constant, on the binding and kinetic energies of Hartree–Fock orbitals from PySCF 2.15.1. Those are in def2-TZVP. The level with the largest share (97%) of the orbital that ωB97X-D3(BJ)'s ion lacks is moved to ωB97M-V's vertical ionisation energy, as is any that lies above that, and the others keep Hartree–Fock's energies, which are often too deep. The rates depend strongly on those levels, so they're rougher than the peak. It's the total over all the ions that a collision gives, but leaves out excitation followed by autoionisation. Orbitals of like energies are listed together. Atoms beyond Ne have that basis uncontracted, and SBKJC core potentials, after Huo and Kim (Chem. Phys. Lett. 319, 576). Ionisation from those cores is left out.", "on_G₀W₀'s_levels": "The same sum, on ωB97X-D3(BJ)'s orbitals in that basis, with their binding energies from PySCF's G₀W₀ (density-fitted, by analytic continuation), and with no level moved. Each estimates a band of the photoelectron spectrum, without spin–orbit coupling, though beyond about 20 eV a real band often breaks up into satellites. Levels that DFT puts deeper than 40 eV only keep DFT's energies, and are marked so. A level's make-up is Löwdin's, in the free atoms' orbitals. Each spin has levels of its own, which only roughly stand for the ion's multiplets.", "dipole_and_polarisability": "ωB97M-V without its VV10 term, in PySCF, with all electrons in x2c-TZVPPall and diffuse functions. The polarisability is the electronic part alone, from the dipole in small static fields."}, "checks_against_measurements": ["On 13 measured peak cross sections of main-group molecules (etchants, CO2 and halides of Si, Ga, Ge and Sn), BEB on Hartree–Fock's levels is off by a mean of 1.54 Å² (20.6%), and it misses the limits that were set beforehand (20% in values, 50% in their differences, and 85% of those with the right sign). Its mean signed error is -9.8%, and its largest is 3.71 Å². Its differences between related molecules are 38% off, and 10 of the 11 that are clearly not zero have the right sign. On those 13, BEB on G₀W₀'s levels is off by 22.7%, and misses the limits too. On 7 more (alcohols, oxides of nitrogen and C2H2), which are too few to judge, the two are off by 12.5% and 20.6%, or 16.1% and 19.5% with a rough value for SiMe4.", "The rates, and the cross sections away from the peak, aren't checked.", "On 240 measured photoelectron bands up to 20 eV, of 50 small closed-shell molecules with no metal (matched in order), G₀W₀ is off by a mean of 0.24 eV (1.6%) and at most 1.0 eV, which passes the limit of 3% that was set beforehand. On 58 measured first bands of closed shells, many with heavy atoms, G₀W₀ is off by a mean of 0.15 eV (1.3%) and at most 0.5 eV, which passes the limit of 3% that was set beforehand. Radicals' aren't checked.", "On 16 measured polarisabilities (of hydrides, halides, three metallocenes and OsO4), ωB97M-V is off by a mean of 0.31 Å³ (3.6%), which passes the limit of 6% that was set beforehand, as do its trends. It had no case like this one, so this counts as unchecked."], "vertical_ionisation_energy_eV": {"ωB97M-V": 6.6, "PBE0-D3(BJ)": 6.8, "r²SCAN-D4": 6.8, "B2GP-PLYP-D3(BJ)": 6.74, "CCSD(T)": 6.76}, "Hartree–Fock_orbitals_[binding_eV,kinetic_eV,electrons]": [[6.8, 6.1, 1, "moved to the ionisation energy"], [8.8, 27.1, 4], [14.3, 36.8, 4], [14.9, 22.2, 2], [15.0, 34.5, 4], [19.2, 25.9, 2], [20.1, 35.6, 4], [26.1, 41.1, 4], [31.9, 37.6, 2], [305.5, 435.9, 10]], "BEB_cross_section_Å²": {"8 eV": 0.565, "10 eV": 1.76, "12 eV": 3.07, "15 eV": 4.65, "20 eV": 7.47, "30 eV": 11.2, "50 eV": 13.9, "70 eV": 14.1, "100 eV": 13.3, "200 eV": 10.1, "500 eV": 5.79, "1000 eV": 3.47}, "its_peak": {"eV": 63, "Å²": 14.1}, "BEB_rate_coefficient_for_Maxwellian_electrons_m³_per_s": {"kT = 2 eV": {"value": 1.9e-15, "with_the_methods'_highest_and_lowest_ionisation_energies": [1.7e-15, 1.9e-15]}, "kT = 3 eV": {"value": 8.6e-15, "with_the_methods'_highest_and_lowest_ionisation_energies": [8e-15, 8.6e-15]}, "kT = 5 eV": {"value": 3.5e-14, "with_the_methods'_highest_and_lowest_ionisation_energies": [3.4e-14, 3.5e-14]}, "kT = 10 eV": {"value": 1.3e-13, "with_the_methods'_highest_and_lowest_ionisation_energies": [1.3e-13, 1.3e-13]}}, "on_G₀W₀'s_levels": {"G₀W₀_levels_[binding_eV,kinetic_eV,electrons,make-up]": [[6.9, 6.7, 1, "86% Mg 3s"], [8.8, 28.9, 4, "98% C 2p"], [13.0, 37.3, 4, "79% C 2p"], [13.5, 23.1, 2, "91% C 2p"], [13.7, 35.5, 4, "71% C 2p, 26% H 1s"], [17.5, 26.3, 2, "57% C 2p, 30% H 1s"], [17.9, 36.4, 4, "48% C 2p, 25% C 2s"], [22.4, 41.8, 4, "55% C 2s, 30% C 2p"], [26.9, 38.2, 2, "64% C 2s, 25% C 2p"], [279.5, 435.4, 10, "99% C 1s", "DFT's"]], "BEB_cross_section_Å²": {"8 eV": 0.377, "10 eV": 1.5, "12 eV": 2.76, "15 eV": 4.73, "20 eV": 7.97, "30 eV": 12.2, "50 eV": 15.1, "70 eV": 15.4, "100 eV": 14.5, "200 eV": 11.0, "500 eV": 6.27, "1000 eV": 3.76}, "its_peak": {"eV": 62, "Å²": 15.4}, "BEB_rate_coefficient_for_Maxwellian_electrons_m³_per_s": {"kT = 2 eV": 1.6e-15, "kT = 3 eV": 8e-15, "kT = 5 eV": 3.5e-14, "kT = 10 eV": 1.4e-13}, "agreement": "Its first level, at 6.91 eV, is 5% above ωB97M-V's vertical ionisation energy. Its peak is 9% above that on Hartree–Fock's levels, and its rate at kT = 3 eV is 7% below theirs."}, "in_ωB97M-V": {"dipole_moment_D": 0.71, "mean_polarisability_Å³": 14.6}, "atoms_in_ωB97X-D3(BJ)_Å": "Mg 0.000 0.000 0.000; C -0.816 2.176 -0.315; C 0.222 2.243 0.646; C 1.429 1.858 0.014; C 1.138 1.553 -1.338; C -0.250 1.749 -1.541; H -1.855 2.425 -0.147; H 0.114 2.552 1.677; H 2.406 1.823 0.477; H 1.853 1.243 -2.087; H -0.780 1.616 -2.474", "run_times": ["ωB97X-D3(BJ) relaxations of a neutral species, with its vibrations, and its single points in four functionals and with spin–orbit coupling, and its ions at that structure, its Hartree–Fock orbitals and its dipole in small fields, in PySCF (11 atoms): 938 s on 4 vCPUs (AMD EPYC).", "ωB97X-D3(BJ) single points of a neutral and its cation, with the neutral's Hartree–Fock orbitals and G0W0 levels, in PySCF (11 atoms): 70 s on 4 vCPUs (AMD EPYC)."]}